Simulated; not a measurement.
{"formula": "CuAlS2", "space_group": "I-42d", "property": "a calculation that gave no result", "of": "the paramagnet's gap, local moments and mass enhancement, from its d electrons' repulsion", "method": {"name": "DFT+DMFT, starting from the crystal as relaxed in r²SCAN", "program": "Quantum ESPRESSO 7.5", "settings": {"double_counting": "fixed", "bands": "pbesol", "kelvin": 600, "anion_u": true}, "in_general": "Dynamical mean-field theory solves open d shells' density–density repulsion by quantum Monte Carlo, without magnetic order, spin–orbit coupling or correlations between atoms. It starts from DFT, with a fixed U lowering anions' p levels. U is from linear response (±0.5 eV), and J 70% of the atom's. Gaps are mostly within 1 eV of measurement (Fe₂O₃'s is nearly doubled), γ within about threefold. Some Mott insulators stay metallic. This calculation starts from PBEsol's bands. In our tests its gaps on r²SCAN's and PBEsol's bands differed by up to about 0.8 eV, either way. On r²SCAN's its γ was lower in 9 of 10 metals, typically by 15%, and so further below measurement in 8. On r²SCAN's bands over a third of the high-spin oxides of Mn, Fe and Co didn't settle, and so got no values. On PBEsol's, the fluoride MnF₂'s gap is 2 to 4 eV too narrow. Quantum ESPRESSO gives the bands and U. TRIQS gives the orbitals and lattice sums, and w2dynamics the Monte Carlo, which TRIQS repeats. Our own scripts run the loop, fit the self-energy, and derive gaps, masses and γ."}, "notes": ["Its times may leave out other runs that it had begun."], "structure": {"cell": {"a": 5.294, "c": 10.478}, "sites": [["Cu", "4a", 0, 0, 0], ["Al", "4b", 0, 0, 0.5], ["S", "8d", 0.2568, 0.25, 0.125]], "relaxed_in": "r²SCAN", "starting_structure": "a measured one from the Crystallography Open Database"}, "notes_on_the_results": {"notes": ["In PBEsol without spin, the d shell of Cu has under 0.25 states in the nearest 1.5 eV of the filled bands or of the empty ones. That is this method's cut-off, so it finds no open shell to correlate."]}, "run_times": {"this_calculation": ["Quantum ESPRESSO, PBEsol ground state with its orbital projections (8 atoms): 14 s on 16 vCPUs (AMD EPYC)."]}}